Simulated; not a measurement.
{"formula": "Sr2ScGeS5", "space_group": "Cmc2_1", "property": "electric field gradients and quadrupole couplings", "method": {"name": "r²SCAN", "program": "dft", "known_error": "In our tests on 74 crystals, 83 quadrupole couplings of various elements lay typically 10% from the measured ones, and within 25% four times in five, though small ones can be far off."}, "notes": ["The gradients are for atoms at rest. Vzz is the tensor's principal value of largest size. A coupling is the size of eQVzz/h, for the isotope's tabulated quadrupole moment Q (Stone, IAEA, INDC(NDS)-0833, 2021). A site's number counts its element's sites in the structure's order."], "caution": "Some of these results are doubtful; see the notes after them.", "structure": {"cell": {"a": 4.134, "b": 17.083, "c": 11.943}, "sites": [["Sr", "4a", 0, 0.1183, 0], ["Sr", "4a", 0, 0.1282, 0.3628], ["Sc", "4a", 0, 0.2088, 0.6576], ["Ge", "4a", 0, 0.4429, 0.2402], ["S", "4a", 0, 0.0485, 0.6557], ["S", "4a", 0, 0.2947, 0.0218], ["S", "4a", 0, 0.3138, 0.3069], ["S", "4a", 0, 0.3518, 0.6782], ["S", "4a", 0, 0.4994, 0.9092]], "relaxed_in": "r²SCAN", "starting_structure": "a calculated one from the Alexandria database"}, "values": {"sites": {"Sr1": {"Vzz_1e21_V_per_m2": 3.63, "asymmetry": 0.67, "isotope": "87Sr", "quadrupole_coupling_size_MHz": 26.7, "highest_NQR_line_MHz": 4.29}, "Sr2": {"Vzz_1e21_V_per_m2": -3.93, "asymmetry": 0.46, "isotope": "87Sr", "quadrupole_coupling_size_MHz": 29.0, "highest_NQR_line_MHz": 4.75}, "Sc": {"Vzz_1e21_V_per_m2": 2.52, "asymmetry": 0.96, "Vzz_axis": "at 89° to its shortest bond (to S)", "isotope": "45Sc", "quadrupole_coupling_size_MHz": 13.4, "highest_NQR_line_MHz": 2.59}, "Ge": {"Vzz_1e21_V_per_m2": -8.27, "asymmetry": 0.79, "isotope": "73Ge", "quadrupole_coupling_size_MHz": 39.2, "highest_NQR_line_MHz": 6.19}, "S1": {"Vzz_1e21_V_per_m2": 15.5, "asymmetry": 0.12, "isotope": "33S", "quadrupole_coupling_size_MHz": 26.1, "highest_NQR_line_MHz": 13.1}, "S2": {"Vzz_1e21_V_per_m2": 3.8, "asymmetry": 0.5, "isotope": "33S", "quadrupole_coupling_size_MHz": 6.37, "highest_NQR_line_MHz": 3.31}, "S3": {"Vzz_1e21_V_per_m2": 8.09, "asymmetry": 0.55, "isotope": "33S", "quadrupole_coupling_size_MHz": 13.6, "highest_NQR_line_MHz": 7.12}, "S4": {"Vzz_1e21_V_per_m2": 1.02, "asymmetry": 0.47, "isotope": "33S", "quadrupole_coupling_size_MHz": 1.71, "highest_NQR_line_MHz": 0.884}, "S5": {"Vzz_1e21_V_per_m2": 12.8, "asymmetry": 0.1, "isotope": "33S", "quadrupole_coupling_size_MHz": 21.5, "highest_NQR_line_MHz": 10.8}}}, "ground_state": {"method": "r²SCAN", "program": "dft", "energy_above_hull_meV_per_atom": 74, "magnetic_order": "none"}, "notes_on_the_results": {"notes": ["At Sr1, Sr2, Ge, S1, S2, S3, S4 and S5, a coarser mesh of k-points may change the gradient by up to a quarter, or by 0.04 × 10²¹ V/m² where it is small.", "Where the asymmetry is near 1, Vzz's sign and axis say little."]}, "run_times": {"this_property": ["r²SCAN single point with electric field gradients, 2 runs (18 atoms): 20 s (240 k-points) and 33 s (450 k-points) on 16 vCPUs (AMD EPYC)."]}}